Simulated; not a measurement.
{"formula": "Mn2In2O7", "space_group": "Fd-3m", "property": "lattice thermal conductivity", "of": {"temperature_K": 300}, "method": {"name": "the phonons' Boltzmann equation with three-phonon, four-phonon and isotope scattering but none by spins, and wave-like tunnelling between branches, on forces from r²SCAN+U", "program": "The DFT code, phono3py 4.13 and FourPhonon 1.3, with our own scripts for the force constants", "known_error": "In our test of r²SCAN near 300 K on 7 crystals with such strongly damped phonons, it was typically a factor of 1.4 from the measured value, and mostly too low. None of those was a metal or a magnet, or held hydrogen."}, "notes": ["The crystal is taken as perfectly ordered, and any mixing of its elements on one kind of site, as in a solid solution, would usually lower the conductivity, and greatly if their masses differ widely.", "The conductivity is a mean over directions, for the perfect lattice as it is at 0 K, whether or not that survives to this temperature.", "The force constants were fitted to the forces in 32 randomly displaced supercells, with Born charges found by perturbation theory with PBEsol+U, on the crystal as relaxed in that, with a U of 3.9 eV on Mn.", "The forces are those of the ferromagnetic state that was calculated, at 0 K. Heat that the spins carry is left out, and so is their scattering of phonons. That scattering would lower the lattice's part, above all where the spins are disordered. In our test at 300 K, MnF₂, MnO and MnTe, and NiO and Fe₂O₃ with a U, came out at 0.7 to 1.4 times their measured conductivities, but Cr₂O₃ at 3.4 times.", "The strongest bonds set the cubic forces' share, which says little of a loosely held atom.", "The carriers' medians are weighted by the heat that each mode carries, and that of the free path needn't be the product of the other two. These medians follow whichever modes still carry the heat, so more scattering can raise them.", "Branches are counted from the lowest at each wavevector.", "The phonons' mesh has 343 wavevectors, and a listed mode's share of the heat is that of all its equivalent wavevectors together. The modes nearest Γ also stand for the longer waves that the mesh misses, so their shares, and those of the lowest frequencies, depend on the mesh. The four-phonon rates are sampled at random, so the lifetime and share of a mode that is scattered mostly that way can be far off.", "Tunnelling between branches is in the conductivity, and is left out of the shares of the heat and of the medians.", "The grains' walls are taken to scatter every phonon.", "The heat capacity and the diffusivity too are the vibrations' alone.", "Wavevectors q are in the reciprocal axes of the conventional cell.", "The remaining notes are on the crystal's structure and ground state.", "In our tests on oxides, the gap in r²SCAN with a U missed measured ones by 0.5 eV on average, and was about as often too wide as too narrow.", "r²SCAN+U can choose the wrong magnetic order, or give one to a crystal that really has none."], "caution": "Some of these results are doubtful; see the notes after them.", "values": {"conductivity_W_per_m_K": 3.4, "isotopically_pure_conductivity_W_per_m_K": 3.4, "conductivity_in_100_nm_grains_W_per_m_K": 2.7, "frequency_below_which_heat_is_carried_in_100_nm_grains_cm-1": {"50%": 95, "90%": 441}, "percent_of_heat_by_the_lowest_three_branches_in_100_nm_grains": 40, "lattice_thermal_diffusivity_mm2_per_s": 1.2, "isochoric_heat_capacity_MJ_per_m3_K": 2.95, "heat_carriers": {"median_free_path_nm": 20, "median_speed_km_per_s": 3.5, "median_lifetime_ps": 4.8, "percent_of_heat_capacity_that_carries_half_the_heat": 0.39}, "frequency_below_which_heat_is_carried_cm-1": {"50%": 72, "90%": 380}, "percent_of_heat_by_frequency_cm-1": {"0 to 50": 27, "50 to 100": 37, "100 to 150": 9, "150 to 200": 4, "200 to 250": 3, "250 to 300": 4, "300 to 350": 4, "350 to 400": 2, "400 to 450": 3, "450 to 500": 3, "over 500": 4}, "percent_of_heat_by_branch": {"1": 18, "2": 22, "3": 11, "4": 1, "5": 8, "6": 6, "7 to 66": 34}, "modes_that_carry_the_most_heat": [{"branch": 2, "at": "q = (1/7, 1/7, 1/7)", "equivalent_wavevectors": 8, "frequency_cm-1": 35, "speed_km_per_s": 3.9, "lifetime_ps": 26, "percent_of_heat": 11.4}, {"branch": 1, "at": "q = (1/7, 1/7, 1/7)", "equivalent_wavevectors": 8, "frequency_cm-1": 35, "speed_km_per_s": 3.9, "lifetime_ps": 26, "percent_of_heat": 11.4}, {"branch": 3, "at": "q = (1/7, 1/7, 1/7)", "equivalent_wavevectors": 8, "frequency_cm-1": 61, "speed_km_per_s": 6.8, "lifetime_ps": 6.9, "percent_of_heat": 9.4}, {"branch": 5, "at": "q = (2/7, 0, 0)", "equivalent_wavevectors": 6, "frequency_cm-1": 73, "speed_km_per_s": 6.8, "lifetime_ps": 8.3, "percent_of_heat": 7.9}, {"branch": 2, "at": "q = (2/7, 2/7, 0)", "equivalent_wavevectors": 12, "frequency_cm-1": 56, "speed_km_per_s": 3.2, "lifetime_ps": 14, "percent_of_heat": 5.0}, {"branch": 6, "at": "q = (2/7, 2/7, 0)", "equivalent_wavevectors": 12, "frequency_cm-1": 96, "speed_km_per_s": 5.7, "lifetime_ps": 3.6, "percent_of_heat": 4.0}, {"branch": 7, "at": "q = (3/7, 1/7, 1/7)", "equivalent_wavevectors": 24, "frequency_cm-1": 109, "speed_km_per_s": 4.7, "lifetime_ps": 2.2, "percent_of_heat": 3.0}, {"branch": 2, "at": "q = (2/7, 0, 0)", "equivalent_wavevectors": 6, "frequency_cm-1": 37, "speed_km_per_s": 3.5, "lifetime_ps": 8.1, "percent_of_heat": 2.0}], "heat_capacity_weighted_anharmonic_linewidth_percent_of_frequency": 4.3, "cubic_forces_at_classical_thermal_displacements_percent_of_harmonic": 13, "four_phonon_percent_of_heat_carrying_phonons_scattering": 19, "tunnelling_percent_of_conductivity": 25}, "structure": {"origin_choice": 2, "cell": {"a": 9.734}, "sites": [["Mn", "16c", 0, 0, 0], ["In", "16d", 0.5, 0.5, 0.5], ["O", "8b", 0.375, 0.375, 0.375], ["O", "48f", 0.3309, 0.125, 0.125]], "relaxed_in": "r²SCAN+U (U = 1.7 eV on Mn)", "starting_structure": "a calculated one from the Materials Project"}, "ground_state": {"method": "r²SCAN+U", "program": "dft", "energy_above_hull_meV_per_atom": 0, "magnetic_order": "ferromagnetic"}, "notes_on_the_results": {"notes": ["The conductivity would be 23% higher without four-phonon scattering, and unchanged in the relaxation-time approximation.", "Our own correction for the longest sound waves, which phono3py's mesh samples poorly, gives 15% of the conductivity.", "Tunnelling isn't calculated again for the mean values without four-phonon scattering, with one isotope of each element and in grains, but is held at 0.85 W/(m K).", "By the fitted force constants, the lowest optical mode at Γ is 69 cm⁻¹, with 100% of its kinetic energy on In; and the lowest mode of the waves that double the cell, at L, is 69 cm⁻¹, moving the atoms mostly across the wavevector, with 100% of its kinetic energy on In.", "At 300 K its phonons are strongly damped. Heat then also shifts their frequencies, which is left out, and can change the value by a third or more.", "A separate calculation of its harmonic spectrum, by frozen waves, found no imaginary mode at its own wavevectors.", "The remaining notes are on the crystal's structure and ground state.", "The gap depends on the magnetic order: on the k-points of the final runs in r²SCAN+U, an order with opposed spins at +12.9 meV per Mn has a gap about 0.4 eV wider than the given order's."]}, "run_times": {"this_property": ["Drawing of randomly displaced supercells: 2 s on 4 vCPUs (Intel Xeon).", "r²SCAN+U single point, 36 runs (spin-polarised): from 22 s (66 atoms, 9 k-points) to 1.9 min (110 atoms, 16 k-points) on 16 vCPUs (AMD EPYC), summing to 38 min.", "PBEsol+U single point, 2 runs (22 atoms, spin-polarised): 12 s (6×6×6 k-mesh) and 18 s (4×4×4 k-mesh) on 4 vCPUs (AMD EPYC).", "PBEsol+U relaxation (22 atoms, 4×4×4 k-mesh, spin-polarised, 5 steps): 20 s on 4 vCPUs (Intel Xeon 6975P-C).", "PBEsol+U single point with band energies, 6 runs (22 atoms, 6×6×6 k-mesh, spin-polarised): from 13 s (bands at 6 k-points) to 54 s (bands at 20 k-points) on 4 vCPUs, summing to 2.7 min.", "PBEsol+U DFPT permittivity and Born charges with their ground state (22 atoms, 4×4×4 k-mesh, 6×6×6 k-mesh for the field's response in a reduced basis, spin-polarised): 2.3 min on 16 vCPUs (AMD EPYC).", "phono3py and FourPhonon, phonon Boltzmann transport with three-phonon scattering and randomly sampled four-phonon processes, after a fit of force constants to given forces (22 atoms, 343 three-phonon q-points): 75 s on 16 vCPUs (AMD EPYC).", "Together these used 11 vCPU-hours."]}}